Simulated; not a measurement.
{"formula": "La4RhPt3", "space_group": "Pmm2", "property": "Bader charges", "method": {"name": "r²SCAN, with Bader's analysis of the density", "program": "our DFT code", "known_error": "In our tests on over 100 crystals, our DFT code's and VASP's mean charges of an element differed by 0.01 e in the median, and by about 0.3 e at most, in perchlorates, where our DFT code's match a calculation with all the electrons."}, "notes": ["Sites are numbered by element in the order of the structure's list, and are given only where an element's atoms differ by 0.05 e or more.", "A Bader charge is not an oxidation state: in a salt it's usually smaller, and in an alloy it also counts how the atoms share the space.", "Our own script averages the atoms' charges, and gives any maximum of the density on a bond between two like atoms of a non-metal or metalloid to those atoms.", "Electrons between the atoms, as in an electride, count as an atom's unless the density has a maximum there.", "The values leave out spin–orbit coupling."], "structure": {"cell": {"a": 3.991, "b": 4.49, "c": 11.101}, "sites": [["La", "1a", 0, 0, 0], ["La", "1b", 0, 0.5, 0.2795], ["La", "1c", 0.5, 0, 0.5131], ["La", "1d", 0.5, 0.5, 0.7808], ["Rh", "1a", 0, 0, 0.7435], ["Pt", "1b", 0, 0.5, 0.5571], ["Pt", "1c", 0.5, 0, 0.2355], ["Pt", "1d", 0.5, 0.5, 0.0558]], "relaxed_in": "r²SCAN", "starting_structure": "a calculated one from the Alexandria database"}, "values": {"mean_charges_e": {"La": 1.45, "Rh": -1.32, "Pt": -1.5}, "charges_of_unlike_sites_e": {"La1": 1.44, "La2": 1.51, "La3": 1.49, "La4": 1.37, "Pt1": -1.56, "Pt2": -1.47, "Pt3": -1.46}, "mean_basin_volumes_Å3": {"La": 21.8, "Rh": 26.0, "Pt": 28.5}}, "ground_state": {"method": "r²SCAN", "program": "our DFT code", "energy_above_hull_meV_per_atom": 5, "magnetic_order": "none"}, "run_times": {"this_property": ["Our DFT code, r²SCAN single point with Bader charges (8 atoms, 432 k-points): 54 s on 4 vCPUs (AMD EPYC)."]}}